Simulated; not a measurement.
{"formula": "Ba2Ge2Te5", "space_group": "Pna2_1", "property": "point defect", "of": {"defect": "I on Te's site", "site": ["Te", "4a", 0.0811, 0.7013, 0.5549]}, "method": {"name": "HSE06 supercell at one k-point, with the atoms held where r²SCAN+rVV10 left them after a search in PBEsol, and corrected for its size", "program": "VASP 6.6.1, with our DFT code for the band gap and the permittivities, and pydefect 0.10.1 for the correction"}, "notes": ["Charges from +1 to −1 were calculated, in a supercell of 72 atoms whose images lie 13.6 Å apart. There, at one mean-value k-point, away from Γ, VASP relaxed twelve defect structures with PBEsol, and then, with r²SCAN+rVV10, the best at each charge that the defect held. A relaxation stops, often at its first step in the second functional, once it is predicted to gain under 4 meV more in the first or 8 meV in the second, and that gain is counted. One that runs out of steps may have up to 50 meV left. The size correction (after Kumagai and Oba) uses a static permittivity of 13.5 to 14.6 by axis. Of three sites it is on the one that is lowest at a charge of +1, by 0.36 and 0.80 eV in PBEsol. Its other charges were started only there, and on another site its levels may differ. Of the five sites that Te has, only three were calculated.", "Only the nearest neighbours are listed, so longer bonds may be left out.", "The remaining notes are on the crystal's structure and ground state.", "Without spin–orbit coupling, a narrow gap in r²SCAN+rVV10 of a compound of Sb, Te, Hg or Tl can be too wide as well as too narrow."], "structure": {"cell": {"a": 13.426, "b": 9.211, "c": 9.993}, "sites": [["Ba", "4a", 0.1658, 0.1044, 0], ["Ba", "4a", 0.181, 0.0613, 0.4829], ["Ge", "4a", 0.0223, 0.3213, 0.6901], ["Ge", "4a", 0.0634, 0.5246, 0.3563], ["Te", "4a", 0.0044, 0.9545, 0.2382], ["Te", "4a", 0.0551, 0.6774, 0.9483], ["Te", "4a", 0.0811, 0.7013, 0.5549], ["Te", "4a", 0.2116, 0.3766, 0.2624], ["Te", "4a", 0.2151, 0.3441, 0.7178]], "relaxed_in": "r²SCAN+rVV10", "starting_structure": "a calculated one from the Materials Project"}, "values": {"host_band_gap_eV": 1.35, "stable_charges": [1, -1], "further_charges_may_be_stable": true, "transition_levels": [{"charges": "+1/-1", "above_valence_band_eV": 1.18, "below_conduction_band_eV": 0.17}]}, "ground_state": {"method": "r²SCAN+rVV10", "program": "our DFT code", "energy_above_hull_meV_per_atom": 0, "magnetic_order": "none"}, "notes_on_the_results": {"notes": ["VASP then ran HSE06 on three of the defect's structures and on the perfect cell, with the atoms held. Those are the states that were stable in r²SCAN or might become so, and the hybrid hasn't tested any other charge. The valence-band top is the perfect cell's highest level, moved by r²SCAN's step from its k-point to the true top, and the gap of 1.3 eV is HSE06's by our DFT code. These values leave out spin–orbit coupling, which narrows the ground state's gap by 0.04 eV.", "As the Fermi level rises through the gap, the defect's charge goes from +1 to −1. (+1/−1) lies 1.18 eV above the valence-band top and 0.17 eV below the conduction-band bottom. It takes more than one electron at once, but there the charge 0 lies 0.00 eV higher, so near that a negative U isn't shown.", "Counting from the valence-band top, the study from r²SCAN+rVV10's energies, in the same gap, has (+1/0) at 1.08 eV; (0/−1) at 1.15 eV.", "At a charge of +1, it has 3 Ba at 3.56 to 3.75 Å, 4 Ge at 3.73 to 4.13 Å and 6 Te at 3.94 to 4.15 Å, where Te had 4 Ge at 2.58 to 4.14 Å, 3 Ba at 3.56 to 3.81 Å and 6 Te at 3.83 to 4.09 Å, and one Ge atom has moved 1.3 Å away from the defect's site. At a charge of −1, it has 3 Ge at 3.37 to 4.01 Å, 3 Ba at 3.55 to 3.78 Å and 4 Te at 3.85 to 4.11 Å, where Te had 2 Ge at 2.58 to 3.83 Å, 3 Ba at 3.56 to 3.81 Å and 4 Te at 3.83 to 4.09 Å, and one Ge atom has moved 1.5 Å away from the defect's site."], "on_the_method": {"known_error": "Twenty donors' levels were 0.13 eV from measured ones on average, but the eight deeper than 0.1 eV were 0.3 off and the worst 1.2."}}, "run_times": {"this_property": ["Our DFT code, r²SCAN single point (36 atoms, 8 k-points): 46 s on 4 vCPUs (AMD EPYC).", "Our DFT code, r²SCAN single point (36 atoms, 36 k-points): 34 s on 16 vCPUs (AMD EPYC).", "Our DFT code, r²SCAN single point with band energies, 4 runs (36 atoms, 8 k-points): from 39 s (bands at 14 k-points) to 1.8 min (bands at 53 k-points) on 16 vCPUs (AMD EPYC), summing to 4.3 min.", "Our DFT code, HSE06 single point with band energies (36 atoms, 4 k-points, bands at 3 k-points): 6.3 min on 32 vCPUs (Intel Xeon).", "Our DFT code, r²SCAN single point with band energies (36 atoms, 24 k-points, bands at 4 k-points): 44 s on 16 vCPUs (Intel Xeon).", "Our DFT code, r²SCAN DFPT Γ-point phonons, permittivity and Born charges with their ground state (36 atoms, 24 k-points, further k-points of its own for the field's response): 23 min on 16 vCPUs (Intel Xeon).", "pydefect, finite-size charge corrections, 13 runs: 2 to 3 s each on 4 vCPUs, summing to 32 s.", "Its runs, timed or not, include those on the perfect crystal, and the semilocal search for the defect's structures."]}}